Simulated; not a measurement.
{"formula": "C40H28N2NiO6", "space_group": "P-1", "property": "refractive index and optical absorption", "method": {"name": "r²SCAN+rVV10 by independent particles, moved to HSE06's gap, without excitons, local fields, phonons or spin–orbit coupling", "program": "dft", "known_error": "We have no test on magnets, and in our tests on 54 other crystals with direct gaps over 1.2 eV, it missed the refractive index measured below the gap by 3% on average."}, "notes": ["In a magnet one shift for all transitions is crude, and those within an ion's own shell, which colour many such crystals, are missing.", "The onsets share the error of HSE06's gap. In our tests on 44 magnetic insulators of 3d metals, HSE06 missed the measured gap, mostly an edge of absorption, by 0.7 eV on average, and was usually too wide.", "Coordinates of k are in the reciprocal axes of the conventional cell.", "The remaining notes are on the crystal's structure and ground state.", "Without a U, the gap in r²SCAN+rVV10 of a compound with moments on an open d shell can be several times too narrow.", "r²SCAN+rVV10 can choose the wrong magnetic order, or give one to a crystal that really has none."], "caution": "The crystal's structure or ground state is in some doubt; see the notes after the results.", "structure": {"cell": {"a": 7.965, "b": 9.947, "c": 10.823, "alpha": 113.84, "beta": 96.99, "gamma": 106.4}, "sites": [["N", "2i", 0.2447, 0.061, 0.9384], ["H", "2i", 0.0246, 0.5748, 0.8999], ["H", "2i", 0.0562, 0.1143, 0.7186], ["H", "2i", 0.0869, 0.927, 0.5187], ["H", "2i", 0.1092, 0.3639, 0.926], ["H", "2i", 0.1779, 0.7225, 0.5445], ["H", "2i", 0.2107, 0.8296, 0.8146], ["H", "2i", 0.3043, 0.2971, 0.06], ["H", "2i", 0.2769, 0.8274, 0.1241], ["H", "2i", 0.3399, 0.0453, 0.3991], ["H", "2i", 0.4082, 0.5905, 0.7286], ["H", "2i", 0.3847, 0.6183, 0.9724], ["H", "2i", 0.459, 0.5657, 0.1862], ["H", "2i", 0.508, 0.1635, 0.6497], ["H", "2i", 0.5108, 0.8925, 0.7636], ["Ni", "1a", 0, 0, 0], ["C", "2i", 0.0189, 0.2055, 0.7057], ["C", "2i", 0.0001, 0.5356, 0.1907], ["C", "2i", 0.0487, 0.3466, 0.8227], ["C", "2i", 0.0619, 0.8174, 0.4263], ["C", "2i", 0.0836, 0.5583, 0.3237], ["C", "2i", 0.1164, 0.2899, 0.2382], ["C", "2i", 0.1136, 0.702, 0.4412], ["C", "2i", 0.142, 0.4403, 0.3416], ["C", "2i", 0.1833, 0.1887, 0.2798], ["C", "2i", 0.2829, 0.2511, 0.4227], ["C", "2i", 0.3039, 0.4047, 0.5176], ["C", "2i", 0.3021, 0.9507, 0.8561], ["C", "2i", 0.3567, 0.2121, 0.9953], ["C", "2i", 0.3583, 0.1646, 0.4725], ["C", "2i", 0.3964, 0.4718, 0.6586], ["C", "2i", 0.412, 0.8572, 0.1087], ["C", "2i", 0.4501, 0.2302, 0.6115], ["C", "2i", 0.4704, 0.9865, 0.8292], ["C", "2i", 0.4686, 0.3841, 0.7045], ["C", "2i", 0.4715, 0.7422, 0.0247], ["O", "2i", 0.0339, 0.2321, 0.1065], ["O", "2i", 0.1531, 0.0495, 0.1887], ["O", "2i", 0.2345, 0.4935, 0.4773]], "relaxed_in": "r²SCAN+rVV10", "starting_structure": "a measured one from the Crystallography Open Database"}, "values": {"refractive_index_at_long_wavelengths": 1.96, "electronic_permittivity": 3.84, "refractive_index_at_589_nm": 2.22, "refractive_index_at_589_nm_by_polarisation": {"at 34° from a": 1.7, "at 33° from c": 2.09, "at 18° from b": 2.75}, "birefringence_at_long_wavelengths": 0.558, "birefringence_at_589_nm": 1.056, "abbe_number": null, "onset_of_direct_absorption_at_1_per_μm_eV": 2.2, "onset_above_band_gap_eV": 0.09, "onset_of_direct_absorption_at_10_per_μm_eV": 2.53, "direct_absorption_at_589_nm_per_μm": 0, "efficiency_of_an_ideal_solar_cell_0.5_μm_thick_by_direct_absorption_percent": 17.5}, "ground_state": {"method": "r²SCAN+rVV10", "program": "dft", "energy_above_hull_meV_per_atom": 211, "magnetic_order": "ferromagnetic", "kind_of_order_is_decided_in_this_method": false}, "notes_on_the_results": {"notes": ["Every transition is moved up by 0.74 eV, which makes the least direct gap 2.18 eV, as in HSE06. The band gap in HSE06 is 2.11 eV, and without a phonon or the flip of a spin nothing is absorbed between the two.", "The transition across r²SCAN+rVV10's least direct gap, at the zone-boundary point k = (0, 0.5, 0), is forbidden or nearly so: its Kane energy 2|p|²/m is under 0.01 eV. The first transition at that point whose mean Kane energy is 1 eV or more lies 0.50 eV higher.", "Some polarisation reaches 1 per μm at 2.18 eV, and at 3.40 eV all of them do, a spread of 1.22 eV. The first polarisation lies at 25° from b and the last at 34° from a, 85° apart.", "Up to 9 eV, the mean ε₂, smoothed by 0.1 eV, has peaks of 3.2 at 2.8 eV, 2.7 at 4.3 eV, 4.9 at 5.7 eV and 4.4 at 6.3 eV.", "The mean index rises by 0.3539 from 656 to 486 nm, for an Abbe number of 3.5, which doesn't count, since the crystal absorbs at or near those wavelengths.", "Sunlight (AM1.5G) offers 12.3 mA/cm² above the band gap of 2.11 eV, of which a film 500 nm thick on a mirror, with no reflection at its front, absorbs 10.5 by direct transitions. With only the radiative loss of a perfect absorber with that gap, a film's efficiency would be 17.5%.", "The remaining notes are on the crystal's structure and ground state.", "Its volume ends 7% smaller than in the measured structure from which it began. The calculation leaves out thermal and zero-point expansion.", "The magnetic order is undecided, since the lowest states are too close to rank with confidence. The spins lie 8.0 Å or more apart and hardly couple, so they would be paramagnetic at all but the lowest temperatures."]}, "run_times": {"this_property": ["HSE06 single point with band energies (77 atoms, 12 k-points, bands at 6 k-points, spin-polarised): 1.7 min on 32 vCPUs (Intel Xeon).", "r²SCAN+rVV10 single point with independent-particle optics (77 atoms, 64 k-points, 312 bands, k·p interpolation between the k-points, spin-polarised): 5.7 min on 16 vCPUs (Intel Xeon).", "r²SCAN+rVV10 single point with independent-particle optics (77 atoms, 64 k-points, 1 k-point for the optics, 96 empty bands, spin-polarised): 6.9 min on 16 vCPUs (Intel Xeon).", "Together these used 4.3 vCPU-hours."]}}